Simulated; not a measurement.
{"formula": "Ag4O2N2S", "space_group": "Pna2_1", "property": "Bader charges", "method": {"name": "r²SCAN, with Bader's analysis of the density", "program": "our DFT code", "known_error": "In our tests on over 100 crystals, our DFT code's and VASP's mean charges of an element differed by 0.01 e in the median, and by about 0.3 e at most, in perchlorates, where our DFT code's match a calculation with all the electrons."}, "notes": ["Sites are numbered by element in the order of the structure's list, and are given only where an element's atoms differ by 0.05 e or more.", "A Bader charge is not an oxidation state: in a salt it's usually smaller, and in an alloy it also counts how the atoms share the space.", "Our own script averages the atoms' charges, and gives any maximum of the density on a bond between two like atoms of a non-metal or metalloid to those atoms.", "The remaining notes are on the crystal's structure and ground state.", "r²SCAN puts Cu's and Ag's filled d levels too high, so such a compound's gap is typically 0.6 to 1.1 eV too narrow, and can close."], "values": {"mean_charges_e": {"Ag": 0.52, "O": -1.39, "N": -1.41, "S": 3.54}, "charges_of_unlike_sites_e": {"O1": -1.36, "O2": -1.41, "N1": -1.49, "N2": -1.34}, "mean_basin_volumes_Å3": {"Ag": 20.0, "O": 14.5, "N": 11.0, "S": 4.4}}, "structure": {"cell": {"a": 10.325, "b": 5.86, "c": 8.95}, "sites": [["Ag", "4a", 0.0539, 0.2044, 0], ["Ag", "4a", 0.1028, 0.5928, 0.2146], ["Ag", "4a", 0.1382, 0.9277, 0.7358], ["Ag", "4a", 0.1912, 0.5251, 0.5566], ["O", "4a", 0.0828, 0.2554, 0.4511], ["O", "4a", 0.2361, 0.4965, 0.8987], ["N", "4a", 0.0391, 0.9116, 0.2974], ["N", "4a", 0.1822, 0.2481, 0.1917], ["S", "4a", 0.1443, 0.0965, 0.3393]], "relaxed_in": "r²SCAN", "starting_structure": "a measured one from the Crystallography Open Database"}, "ground_state": {"method": "r²SCAN", "program": "our DFT code", "energy_above_hull_meV_per_atom": 397, "magnetic_order": "none"}, "run_times": {"this_property": ["Our DFT code, r²SCAN single point with Bader charges (36 atoms, 90 k-points): 58 s on 16 vCPUs (Intel Xeon)."]}}